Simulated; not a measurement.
{"formula": "Sr2Pd6GaGe", "space_group": "C2/m", "property": "relaxed structure and formation energy", "method": {"name": "r²SCAN", "program": "dft", "known_error": "On alloys and other crystals with few anions or none in our tests, it missed measured formation enthalpies by 0.05 eV per atom and volumes by 1.5% on average. Its competing phases and elements may have used any of our builds. Put on one zero, their energies agreed within 0.13 meV per atom in nine of ten, but about one magnetic run in fifty ended in another state."}, "notes": ["A learned potential took the relaxation's first steps, and DFT finished it. No distortion of lower symmetry was looked for, except any that an order of spins or orbitals brings, so the crystal may be unstable against one.", "The hull is built from a list of measured and predicted phases of these elements, in the same method. Most of those were relaxed by a learned potential and then loosely by DFT, which in a few left the potential's cell as it was.", "In our tests the cohesive energies of 22 transition metals missed by 0.4 eV per atom on average, and a compound carries its elements' errors in proportion.", "The states at the Fermi level are averaged over about 0.1 eV.", "A label such as Pd1 counts that element's sites, in the structure's order.", "Our list of phases has no other structure of this formula, so none was compared."], "structure": {"cell": {"a": 12.088, "b": 5.624, "c": 8.194, "beta": 131.75}, "sites": [["Sr", "4i", 0.2534, 0, 0.7942], ["Pd", "4i", 0.2491, 0, 0.3814], ["Pd", "8j", 0.0158, 0.2468, 0.271], ["Ga", "2a", 0, 0, 0], ["Ge", "2d", 0, 0.5, 0.5]], "relaxed_in": "r²SCAN", "before_relaxation": {"source": "a calculated one from the Alexandria database", "space_group": "C2/m", "cell": {"a": 12.15, "b": 5.693, "c": 8.259, "beta": 131.75}, "sites": [["Sr", "4i", 0.2539, 0, 0.7914], ["Pd", "4i", 0.2493, 0, 0.3845], ["Pd", "8j", 0.0124, 0.2468, 0.2677], ["Ga", "2a", 0, 0, 0], ["Ge", "2d", 0, 0.5, 0.5]]}}, "values": {"formation_energy_eV_per_atom": -0.643, "energy_above_hull_meV_per_atom": 64, "cohesive_energy_eV_per_atom": 4.13, "band_gap_eV": 0.0, "states_at_fermi_level_per_eV_per_atom": 0.31, "unenhanced_sommerfeld_coefficient_mJ_per_K2_per_mol_of_atoms": 0.73, "density_g_per_cm3": 7.64, "volume_Å3_per_atom": 20.78, "magnetic_order": "none", "dimensions_of_bonding": 3, "is_polar": false, "nearest_neighbours_Å": {"Pd–Ge": 2.46, "Pd–Ga": 2.51, "Sr–Pd": 3.15}, "neighbours": {"Sr": "11 Pd at 3.15 to 3.49 Å and 2 Ga at 3.60 Å", "Pd1": "1 Ge at 2.49 Å, 1 Ga at 2.51 Å, 4 Pd (2 at 2.70 and 2 at 2.73 Å) and 3 Sr (2 at 3.15 and 1 at 3.35 Å)", "Pd2": "1 Ge at 2.46 Å, 1 Ga at 2.52 Å, 4 Pd at 2.70 to 2.85 Å and 4 Sr at 3.24 to 3.49 Å", "Ga": "6 Pd (2 at 2.51 and 4 at 2.52 Å) and 4 Sr at 3.60 Å", "Ge": "6 Pd (4 at 2.46 and 2 at 2.49 Å)"}, "shortest_distances_of_other_pairs_Å": {"Sr–Ge": 3.64}, "lowest_mixture_of_other_formulas": [{"formula": "SrPd3Ge", "space_group": "I4_1md", "share_of_atoms": 0.5, "formation_energy_eV_per_atom": -0.696, "structure_is_by_analogy": true}, {"formula": "Sr3Pd7Ga2", "space_group": "R-3m", "share_of_atoms": 0.4, "formation_energy_eV_per_atom": -0.737, "structure_is_by_analogy": true}, {"formula": "Pd2Ga", "space_group": "Pnma", "share_of_atoms": 0.1, "formation_energy_eV_per_atom": -0.645, "structure_is_from": "the Materials Project"}], "energy_above_that_mixture_meV_per_atom": 64}, "notes_on_the_results": {"notes": ["The formation energy is relative to fcc Sr (ferromagnetic in r²SCAN, unlike the real metal; the moments lower that metal by about 8 meV per Sr atom), fcc Pd (ferromagnetic in r²SCAN, unlike the real metal; the moments lower that metal by about 10 meV per Pd atom), α-Ga and diamond Ge.", "No lower state came from starting with parallel spins."]}, "run_times": {"relaxation_and_ground_state": ["The learned potential PET-MAD, first guess at the structure, which DFT may not use (10 atoms): 15 s on 4 vCPUs (AMD EPYC).", "r²SCAN single point, 2 runs (10 atoms): 16 s (45 k-points, spin-polarised) and 16 s (180 k-points, light settings) on 4 vCPUs (Intel Xeon).", "r²SCAN single point, 3 runs (10 atoms): from 11 s (180 k-points, spin-polarised, light settings) to 19 s (486 k-points) on 16 vCPUs, summing to 49 s.", "r²SCAN relaxation (10 atoms, 180 k-points, 5 steps): 26 s on 16 vCPUs (Intel Xeon).", "r²SCAN single point with band energies (10 atoms, 245 k-points, bands at 300 k-points): 14 s on 16 vCPUs (AMD EPYC).", "Together these used 27 vCPU-minutes."]}}